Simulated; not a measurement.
{"formula": "Mg5NiO6", "space_group": "C2/m", "property": "phonon spectrum", "method": {"name": "harmonic phonons by finite displacements in r²SCAN+U", "program": "The DFT code for the forces and phonopy 4.13 for the interpolation, with our own scripts for the force constants and sums", "known_error": "In our tests of r²SCAN on magnetic insulators, mostly with a U, the highest optical frequency at Γ, without any longitudinal shift, was typically 1% from the measured one and at worst 35% (17 crystals), and the entropy, which lacks the spins' part, up to 22% too low (4)."}, "notes": ["The force constants are from frozen waves at 12 distinct wavevectors, on a superlattice that is at least 11 Å across.", "The LO–TO splitting is from Born charges and ε∞ found by perturbation theory with PBEsol+U, on the crystal as relaxed in PBEsol+U, with a U of 6.2 eV on Ni, so the longitudinal modes and the highest frequency are less sure than the rest.", "The optical frequencies at Γ are without the shift of the longitudinal modes.", "The sums over the modes are given whether or not the crystal survives to each temperature, and leave out anharmonicity, thermal expansion and the spins' part.", "An instability between the calculated wavevectors could be missed, as could a weak one to a uniform strain.", "The Debye temperature is that of a Debye spectrum with the same mean frequency, and can lie far from the usual one, which rests on the sound waves.", "The dispersion's lines are in the reciprocal axes of the conventional cell, and run from Γ up to the wave that doubles the primitive cell. A point with * is interpolated, which is least sure for the lowest branches, and can make a real mode imaginary. At ζ = 0 the longitudinal modes have their shift for that direction.", "Wavevectors q are in the reciprocal axes of the conventional cell. After ≡ comes the shortest equivalent one.", "The remaining notes are on the crystal's structure and ground state.", "In our tests on oxides of divalent Mn or Ni, the gap in r²SCAN with a U was mostly too narrow, by up to 1.8 eV.", "r²SCAN+U can choose the wrong magnetic order, or give one to a crystal that really has none."], "structure": {"cell": {"a": 5.143, "b": 8.908, "c": 5.142, "beta": 109.47}, "sites": [["Mg", "2a", 0, 0, 0], ["Mg", "4g", 0, 0.3349, 0], ["Mg", "4h", 0, 0.1669, 0.5], ["Ni", "2d", 0, 0.5, 0.5], ["O", "4i", 0.2484, 0, 0.7515], ["O", "8j", 0.2485, 0.1676, 0.2486]], "relaxed_in": "r²SCAN+U (U = 2.4 eV on Ni)", "starting_structure": "a calculated one from the Alexandria database"}, "values": {"has_imaginary_modes": false, "highest_frequency_cm-1": 685, "optical_frequencies_at_gamma_cm-1": [237, 244, 244, 281, 293, 306, 310, 344, 353, 367, 367, 380, 394, 397, 402, 406, 406, 406, 411, 416, 421, 427, 438, 467, 482, 496, 504, 514, 520, 523, 530, 535, 579], "highest_longitudinal_frequency_at_gamma_cm-1": 682, "frequencies_at_zone_boundary_cm-1": {"q = (0, 0, 1/2)": [161, 161, 183, 183, 218, 268, 289, 295, 306, 325, 327, 336, 366, 367, 391, 392, 394, 394, 403, 404, 410, 411, 412, 416, 432, 432, 480, 484, 490, 495, 519, 525, 529, 535, 650, 680], "q = (1, 0, 0) ≡ (0, 1, 0)": [169, 190, 199, 214, 220, 258, 269, 285, 286, 303, 308, 328, 342, 354, 366, 368, 373, 382, 392, 414, 420, 424, 427, 430, 438, 448, 453, 469, 482, 519, 527, 534, 548, 579, 631, 660], "q = (1/2, 1/2, 0)": [178, 190, 207, 214, 222, 273, 281, 282, 301, 310, 323, 340, 342, 346, 383, 392, 396, 401, 411, 415, 419, 421, 422, 426, 435, 446, 447, 454, 468, 476, 535, 545, 550, 564, 624, 652], "q = (1/2, 1/2, 1/2)": [188, 196, 213, 224, 238, 263, 269, 276, 282, 285, 299, 309, 351, 367, 368, 369, 374, 396, 406, 407, 416, 417, 418, 422, 423, 451, 454, 459, 460, 514, 545, 558, 572, 581, 604, 632], "q = (1, 0, 1/2) ≡ (0, 1, 1/2)": [200, 203, 209, 249, 250, 259, 268, 275, 278, 283, 310, 325, 364, 380, 390, 393, 399, 403, 406, 412, 413, 415, 420, 437, 437, 438, 442, 446, 448, 455, 548, 562, 577, 582, 605, 607]}, "dispersion_cm-1": {"(ζ, 0, 0)": {"ζ = 0": [0, 0, 0, 237, 244, 244, 281, 293, 306, 310, 344, 353, 367, 367, 380, 397, 397, 405, 406, 406, 406, 416, 421, 427, 438, 467, 482, 496, 504, 514, 520, 522, 530, 535, 579, 681], "ζ = 1/2*": [168, 168, 210, 231, 233, 261, 276, 276, 296, 311, 328, 336, 348, 382, 383, 395, 395, 401, 405, 409, 414, 416, 417, 420, 435, 439, 440, 452, 487, 488, 526, 527, 555, 592, 593, 667], "ζ = 1": [169, 190, 199, 214, 220, 258, 269, 285, 286, 303, 308, 328, 342, 354, 366, 368, 373, 382, 392, 414, 420, 424, 427, 430, 438, 448, 453, 469, 482, 519, 527, 534, 548, 579, 631, 660]}, "(0, ζ, 0)": {"ζ = 0": [0, 0, 0, 237, 244, 244, 281, 293, 306, 310, 344, 353, 367, 367, 380, 394, 400, 402, 406, 406, 411, 415, 421, 427, 438, 467, 482, 496, 504, 514, 520, 523, 530, 535, 579, 680], "ζ = 1/2*": [97, 108, 163, 231, 241, 250, 274, 282, 303, 303, 331, 334, 355, 362, 376, 380, 384, 396, 398, 406, 410, 413, 416, 439, 453, 459, 476, 477, 499, 501, 502, 536, 559, 570, 583, 682], "ζ = 1": [169, 190, 199, 214, 220, 258, 269, 285, 286, 303, 308, 328, 342, 354, 366, 368, 373, 382, 392, 414, 420, 424, 427, 430, 438, 448, 453, 469, 482, 519, 527, 534, 548, 579, 631, 660]}, "(0, 0, ζ)": {"ζ = 0": [0, 0, 0, 237, 244, 244, 281, 293, 306, 310, 344, 353, 367, 367, 380, 397, 397, 403, 406, 406, 410, 416, 421, 427, 438, 467, 482, 496, 504, 514, 520, 521, 530, 535, 579, 682], "ζ = 1/4*": [93, 93, 155, 226, 227, 245, 278, 278, 310, 321, 324, 361, 364, 379, 380, 396, 400, 404, 406, 409, 415, 415, 419, 427, 428, 449, 477, 479, 494, 500, 519, 522, 531, 535, 621, 683], "ζ = 1/2": [161, 161, 183, 183, 218, 268, 289, 295, 306, 325, 327, 336, 366, 367, 391, 392, 394, 394, 403, 404, 410, 411, 412, 416, 432, 432, 480, 484, 490, 495, 519, 525, 529, 535, 650, 680]}}, "density_of_states": {"bin_width_cm-1": 40, "percent_of_modes": [0, 0, 1, 1, 4, 7, 8, 10, 5, 14, 19, 11, 4, 6, 5, 3, 2, 0]}, "mean_frequency_cm-1": 390, "mean_frequency_by_element_cm-1": {"Mg": 351, "Ni": 230, "O": 448}, "debye_temperature_of_the_mean_frequency_K": 748, "widest_gap_cm-1": 0, "zero_point_energy_meV_per_atom": 72.5, "vibrational_free_energy_meV_per_atom": {"50 K": 72, "100 K": 72, "200 K": 67, "298 K": 56, "600 K": -13, "1000 K": -161}, "vibrational_entropy_J_per_K_mol_atoms": {"50 K": 0.2, "100 K": 1.6, "200 K": 7.7, "298 K": 14.2, "600 K": 29.0, "1000 K": 41.1}, "isochoric_heat_capacity_J_per_K_mol_atoms": {"50 K": 0.6, "100 K": 4.4, "200 K": 13.7, "298 K": 18.6, "600 K": 23.1, "1000 K": 24.2}, "isochoric_specific_heat_at_298_K_J_per_g_K": 0.806, "mean_on_site_force_constant_N_per_m": {"Mg": 192, "Ni": 206, "O": 199}, "rms_displacement_along_one_axis_at_298_K_Å": {"Mg": 0.063, "Ni": 0.058, "O": 0.063}, "rms_displacement_along_one_axis_at_0_K_Å": {"Mg": 0.047, "Ni": 0.037, "O": 0.051}, "rms_displacement_by_axis_at_298_K_Å": {"Mg": {"a": 0.063, "b": 0.063, "c": 0.063}, "Ni": {"a": 0.058, "b": 0.058, "c": 0.058}, "O": {"a": 0.063, "b": 0.063, "c": 0.063}}}, "ground_state": {"method": "r²SCAN+U", "program": "dft", "energy_above_hull_meV_per_atom": 4, "magnetic_order": "antiferromagnetic"}, "notes_on_the_results": {"notes": ["The zone's boundary is listed only where a wave doubles the cell. The softest mode there has 55% of its kinetic energy on Ni, 26% on Mg and 19% on O, and moves the atoms mostly along b. Ni moves furthest.", "The spectrum has no gap wider than 6 cm⁻¹.", "The forces are those of its calculated antiferromagnetic order at 0 K."]}, "run_times": {"this_property": ["r²SCAN+U single point, 186 runs (spin-polarised): from 10 s (24 atoms, 72 k-points) to 2.3 min (144 atoms, 12 k-points) on 16 vCPUs (AMD EPYC), summing to 2.7 h.", "PBEsol+U single point (24 atoms, 45 k-points, spin-polarised): 13 s on 4 vCPUs (AMD EPYC).", "PBEsol+U single point (24 atoms, 196 k-points, spin-polarised): 15 s on 16 vCPUs (AMD EPYC).", "PBEsol+U relaxation (24 atoms, 45 k-points, spin-polarised, 5 steps): 9 s on 16 vCPUs (AMD EPYC).", "PBEsol+U single point with band energies, 3 runs (24 atoms, 196 k-points, spin-polarised): from 16 s (bands at 44 k-points) to 26 s (bands at 74 k-points) on 16 vCPUs (AMD EPYC), summing to 62 s.", "PBEsol+U DFPT permittivity and Born charges with their ground state (24 atoms, 45 k-points, 96-point k-mesh for the field's response in a reduced basis, spin-polarised): 3.3 min on 16 vCPUs (AMD EPYC).", "phonopy, phonon spectrum and thermal properties from given force constants (12 atoms): 7 s on 4 vCPUs (AMD EPYC).", "phonopy, phonon density of states from given force constants (12 atoms): 4 s on 4 vCPUs (AMD EPYC).", "phonopy, phonon dispersion from given force constants (12 atoms): 1 s on 4 vCPUs (AMD EPYC).", "Together these used 44 vCPU-hours."]}}